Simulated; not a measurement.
{"formula": "C20H16Cl6N4O4", "space_group": "P-1", "property": "relaxed structure and formation energy", "method": {"name": "r²SCAN+rVV10", "program": "dft", "known_error": "On molecular and organic crystals with hydrogen in our tests, none with a Hubbard U, it put 14 formation energies 0.1 eV per atom below their measured enthalpies, and made volumes 5% too small, on average. Its competing phases and elements may have used any of our builds. Put on one zero, their energies agreed within 0.13 meV per atom in nine of ten, but about one magnetic run in fifty ended in another state."}, "notes": ["The hull is built from a list of measured and predicted phases of these elements, in the same method. Most of those were relaxed by a learned potential and then loosely by DFT, which in a few left the potential's cell as it was.", "The formation energy leaves out zero-point energy, which matters with so much hydrogen, and in our tests those of compounds rich in N–H bonds lay 0.06 to 0.19 eV per atom below their measured enthalpies.", "The cohesive energy is relative to free atoms, and not to free molecules.", "An organic compound can lie far above the hull and still keep, since its bonds change only over high barriers.", "The groups are judged by their atoms' distances, and leave out bonds to metals.", "A label such as C1 counts that element's sites, in the structure's order.", "The formation energy is relative to graphite, H₂ molecules, O₂ molecules, N₂ molecules and Cl₂ molecules.", "Our list of phases has no other structure of this formula, so none was compared."], "caution": "Some of these results are doubtful; see the notes after them.", "values": {"formation_energy_eV_per_atom": -0.186, "energy_above_hull_meV_per_atom": 335, "cohesive_energy_eV_per_atom": 4.79, "band_gap_eV": 0.86, "gap_is_direct": true, "least_direct_gap_eV": 0.86, "density_g_per_cm3": 1.71, "volume_Å3_per_atom": 11.47, "magnetic_order": "none", "covalent_groups_of_non_metals_per_formula_unit": {"C6Cl2O4": 1, "CH2Cl2": 2, "C12H12N4": 1}, "dimensions_of_bonding": 0, "is_polar": false, "nearest_neighbours_Å": {"H–N": 1.07, "C–H": 1.08, "C–O": 1.24, "C–N": 1.29, "C–C": 1.37, "C–Cl": 1.73}, "neighbours": {"C1": "2 C at 1.40 and 1.41 Å (124° apart) and 1 Cl at 1.73 Å", "C2 and C3": "1 O at 1.24 to 1.25 Å and 2 C at 1.40 to 1.54 Å", "C4": "2 H at 1.09 Å (113° apart) and 2 Cl at 1.77 and 1.79 Å (Cl–C–Cl 111°)", "C5, C6 and C10": "1 H at 1.08 to 1.09 Å, 1 N at 1.29 to 1.34 Å and 1 C at 1.37 to 1.45 Å (N–C–C 119 to 120°)", "C7 and C8": "1 H at 1.08 Å and 2 C at 1.37 to 1.40 Å (C–C–C 119°)", "C9": "3 C (2 at 1.40 and 1 at 1.45 Å)", "H1, H3, H4, H5, H6, H7 and H8": "1 C at 1.08 to 1.09 Å", "H2": "1 N at 1.07 Å, facing 1 O at 1.60 Å (N–H···O 154°)", "O1 and O2": "1 C at 1.24 to 1.25 Å", "N1": "1 H at 1.07 Å and 2 C at 1.34 Å (C–N–C 122°)", "N2": "1 C at 1.29 Å and 1 N at 1.37 Å (C–N–N 112°)", "Cl1, Cl2 and Cl3": "1 C at 1.73 to 1.79 Å"}, "lowest_mixture_of_other_formulas": [{"formula": "NH4Cl", "space_group": "P-43m", "share_of_atoms": 0.48, "formation_energy_eV_per_atom": -0.706, "structure_is_from": "the Materials Project"}, {"formula": "C", "share_of_atoms": 0.347}, {"formula": "CO2", "space_group": "Pa-3", "share_of_atoms": 0.12, "formation_energy_eV_per_atom": -1.384, "structure_is_from": "the Materials Project"}, {"formula": "C2Cl6", "space_group": "Pnma", "share_of_atoms": 0.053, "formation_energy_eV_per_atom": -0.301, "structure_is_from": "the Materials Project"}], "energy_above_that_mixture_meV_per_atom": 335}, "structure": {"cell": {"a": 7.308, "b": 8.827, "c": 9.275, "alpha": 98.99, "beta": 95.16, "gamma": 102.04}, "sites": [["C", "2i", 0.0328, 0.017, 0.1566], ["C", "2i", 0.048, 0.872, 0.9028], ["C", "2i", 0.0807, 0.8874, 0.0715], ["C", "2i", 0.23, 0.7124, 0.4764], ["C", "2i", 0.2389, 0.4452, 0.7767], ["C", "2i", 0.2543, 0.4749, 0.0335], ["C", "2i", 0.3057, 0.3098, 0.769], ["C", "2i", 0.3222, 0.341, 0.0335], ["C", "2i", 0.3499, 0.2559, 0.8992], ["C", "2i", 0.4234, 0.115, 0.8926], ["H", "2i", 0.1331, 0.7218, 0.558], ["H", "2i", 0.1688, 0.6304, 0.9055], ["H", "2i", 0.2032, 0.4946, 0.6813], ["H", "2i", 0.2015, 0.7697, 0.3838], ["H", "2i", 0.2294, 0.5474, 0.1314], ["H", "2i", 0.3249, 0.2475, 0.6633], ["H", "2i", 0.3547, 0.3015, 0.1357], ["H", "2i", 0.4398, 0.051, 0.7856], ["O", "2i", 0.0969, 0.7605, 0.8275], ["O", "2i", 0.1435, 0.7832, 0.121], ["N", "2i", 0.2161, 0.5242, 0.9068], ["N", "2i", 0.4671, 0.0676, 0.0129], ["Cl", "2i", 0.066, 0.0354, 0.3466], ["Cl", "2i", 0.2064, 0.508, 0.4046], ["Cl", "2i", 0.4615, 0.8013, 0.5653]], "relaxed_in": "r²SCAN+rVV10", "before_relaxation": {"source": "a measured one from the Crystallography Open Database", "space_group": "P-1", "cell": {"a": 7.607, "b": 8.785, "c": 9.332, "alpha": 99.92, "beta": 95.56, "gamma": 101.53}, "sites": [["C", "2i", 0.0311, 0.0214, 0.1554], ["C", "2i", 0.0465, 0.8717, 0.9037], ["C", "2i", 0.0772, 0.8881, 0.07], ["C", "2i", 0.2393, 0.7215, 0.4821], ["C", "2i", 0.24, 0.4412, 0.7752], ["C", "2i", 0.2529, 0.4764, 0.0297], ["C", "2i", 0.3088, 0.3087, 0.7705], ["C", "2i", 0.3234, 0.343, 0.0302], ["C", "2i", 0.3508, 0.2564, 0.8995], ["C", "2i", 0.4273, 0.1143, 0.8933], ["H", "2i", 0.1563, 0.7368, 0.5562], ["H", "2i", 0.1758, 0.6098, 0.9063], ["H", "2i", 0.2087, 0.4756, 0.687], ["H", "2i", 0.2118, 0.7807, 0.4046], ["H", "2i", 0.2305, 0.5347, 0.1191], ["H", "2i", 0.328, 0.2521, 0.6792], ["H", "2i", 0.3528, 0.3112, 0.1202], ["H", "2i", 0.4483, 0.058, 0.8025], ["O", "2i", 0.0931, 0.7547, 0.8283], ["O", "2i", 0.1412, 0.7862, 0.1214], ["N", "2i", 0.2166, 0.5226, 0.9046], ["N", "2i", 0.4647, 0.0688, 0.0133], ["Cl", "2i", 0.0652, 0.0414, 0.346], ["Cl", "2i", 0.2015, 0.5179, 0.4037], ["Cl", "2i", 0.4642, 0.7979, 0.5659]]}}, "measured": ["Measured at 123 K: a = 7.607 Å, b = 8.785 Å, c = 9.332 Å, α = 99.92°, β = 95.56° and γ = 101.53° (Kennedy and Waterson, Acta Crystallographica C, 2003; COD 2013554). The relaxed volume is 3.9% smaller. In the measured cell, the relaxed fractional coordinates put every atom but H within 0.11 Å of its measured place, and every H within 0.21 Å. A measured place of H is often rough, above all where it was found with X-rays, which hardly see H and put it too near the atom that it is bonded to."], "notes_on_the_results": {"notes": ["DFT reaches this structure both by itself and after a learned potential has taken the relaxation's first steps. No distortion of lower symmetry was looked for, except any that an order of spins or orbitals brings, so the crystal may be unstable against one.", "The strongest bonds, judged by their lengths, form separate C₁₂H₁₂N₄, C₆O₄Cl₂ and CH₂Cl₂ groups, and the shortest contact between those is H–O at 1.60 Å. Between atoms other than H it is O–N at 2.60 Å.", "No moments survive from a start with parallel spins.", "The band gap is direct, at the zone-boundary point k = (0, 0.5, −0.5). The valence bands are as high at the zone-boundary point k = (0, 0, 0.5), to within 0.01 eV. Here k is in the reciprocal axes of the conventional cell.", "In our tests on crystals of molecules, so narrow a gap in r²SCAN+rVV10 was typically 25 to 40% narrower than HSE06's, which may itself be too narrow."]}, "run_times": {"relaxation_and_ground_state": ["The learned potential PET-MAD, first guess at the structure, which DFT may not use (50 atoms): 38 s on 4 vCPUs (AMD EPYC).", "r²SCAN+rVV10 single point, 2 runs (50 atoms, 18 k-points, spin-polarised): 13 s each on 16 vCPUs (AMD EPYC).", "r²SCAN+rVV10 relaxation, 4 runs (50 atoms): from 16 s (36 k-points, 2 steps) to 57 s (36 k-points, 17 steps) on 16 vCPUs (AMD EPYC), summing to 2.0 min.", "r²SCAN+rVV10 single point with band energies, 2 runs (50 atoms, 48 k-points): 27 s (bands at 75 k-points) and 29 s (bands at 156 k-points) on 16 vCPUs (AMD EPYC).", "Together these used 57 vCPU-minutes."]}}